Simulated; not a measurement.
{"formula": "Pu5Ir3", "space_group": "I4/mcm", "property": "electric field gradients and quadrupole couplings", "method": {"name": "r²SCAN", "program": "dft", "known_error": "These runs use the DFT code's usual PAW data, as the ground state did."}, "notes": ["The gradients are for atoms at rest. Vzz is the tensor's principal value of largest size. A coupling is the size of eQVzz/h, for the isotope's tabulated quadrupole moment Q (Stone, IAEA, INDC(NDS)-0833, 2021). A site's number counts its element's sites in the structure's order.", "Spin–orbit coupling is left out, which can move the gradients at and beside Pu and Ir. In our tests it moved some heavy elements' by next to nothing, and Bi's in Bi₂Se₃ by over half.", "The gradients are those of the magnetic state, whose order, uneven filling of the orbitals or slight distortion can give a site a gradient or an asymmetry that the structure's symmetry forbids. Where it makes a site's atoms differ, the largest is given. An NQR line leaves out the hyperfine field of that order, which would split it.", "The remaining notes are on the crystal's structure and ground state.", "A partly filled 5f shell has several states in r²SCAN, and a calculation can end in one that is up to 0.1 eV per atom above the lowest, with another gap and another ranking of the magnetic orders. In our tests, r²SCAN's volumes for metals with moments on plutonium ran from 6% too small to 10% too large.", "The ground state's moments on plutonium are the spins alone, without the orbital moments that spin–orbit coupling brings. The real moments on plutonium, and their order, may be quite different, and in many such metals they vanish.", "DFT can miss strong correlation in the 5f bands of plutonium, so the real states at the Fermi level may be quite different.", "r²SCAN can give a metal moments that are too large, or that the real one lacks, and can choose the wrong order."], "caution": "Some of these results are doubtful; see the notes after them.", "structure": {"cell": {"a": 10.912, "c": 6.025}, "sites": [["Pu", "4b", 0, 0.5, 0.25], ["Pu", "16k", 0.0865, 0.2173, 0], ["Ir", "4a", 0, 0, 0.25], ["Ir", "8h", 0.155, 0.655, 0]], "relaxed_in": "r²SCAN", "starting_structure": "a measured one from the Crystallography Open Database"}, "values": {"sites": {"Pu1": {"Vzz_1e21_V_per_m2": null}, "Pu2": {"Vzz_1e21_V_per_m2": null}, "Ir1": {"Vzz_1e21_V_per_m2": -22.1, "asymmetry": 0.0, "Vzz_axis": "along c (towards a neighbouring Ir)", "isotope": "191Ir", "quadrupole_coupling_size_MHz": 437, "highest_NQR_line_MHz": 218}, "Ir2": {"Vzz_1e21_V_per_m2": -29.4, "asymmetry": 0.69, "Vzz_axis": "along c", "isotope": "191Ir", "quadrupole_coupling_size_MHz": 580, "highest_NQR_line_MHz": 312}}}, "ground_state": {"method": "r²SCAN", "program": "dft", "energy_above_hull_meV_per_atom": 0, "magnetic_order": "antiferromagnetic"}, "notes_on_the_results": {"notes": ["In 10²¹ V/m², Vzz comes out as +44.9 (asymmetry 0.00) at Pu1 and +14.9 (asymmetry 0.71) at Pu2. That isn't given as a value, since the f shell may be partly filled, and this calculation can't be relied on for which of its orbitals are filled.", "By Löwdin's projections in the DFT code, Ir1's d orbitals hold 7.92 electrons, and dxy + dx²−y² − (dxz + dyz)/2 − dz² is +0.13, with z along the axis of Vzz; Ir2's d orbitals hold 7.90 electrons, and dxy + dx²−y² − (dxz + dyz)/2 − dz² is −0.02, with z along the axis of Vzz. These counts move charge from anions to cations, so they compare only between sites with like neighbours, and to about 0.03 electron. A positive imbalance makes Vzz more positive, but uneven p orbitals, which aren't counted, often outweigh it.", "The gradient at Ir1 and Ir2 is less sure than the known error says."]}, "run_times": {"this_property": ["r²SCAN single point with electric field gradients (32 atoms, 160 k-points, spin-polarised): 2.2 min on 16 vCPUs (Intel Xeon).", "r²SCAN single point with electric field gradients on a coarser k-mesh as a check (32 atoms, 72 k-points, spin-polarised): 5.0 min on 16 vCPUs (Intel Xeon).", "r²SCAN single point (32 atoms, 160 k-points, spin-polarised): 8.5 min on 16 vCPUs (AMD EPYC).", "Together these used 4.2 vCPU-hours."]}}